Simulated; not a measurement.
{"formula": "MgTe", "space_group": "P4_2/mnm", "property": "spin–orbit splittings at the band edges", "method": {"name": "r²SCAN with spin–orbit coupling", "program": "dft", "known_error": "In our tests on 11 semiconductors with no atom heavier than tellurium, r²SCAN's split-off energies were typically 5% under the measured ones (in Carrier and Wei, arXiv:cond-mat/0403409), while its gaps are usually too narrow, and its spin splittings have had only one test against measurement (Sakano et al., arXiv:1205.3005)."}, "notes": ["The bands, and so the gap, were made self-consistent with spin–orbit coupling, with no atom moved.", "The crystal has an inversion, which with time reversal keeps every level twofold, so no band's spins are split.", "The remaining notes are on the crystal's structure and ground state.", "The gap in r²SCAN+rVV10 is typically 20 to 30% too narrow, by our tests.", "With spin–orbit coupling a gap in r²SCAN+rVV10 is usually too narrow, so it needn't be nearer the real one than the gap without."], "caution": "The crystal's structure or ground state is in some doubt; see the notes after the results.", "values": {"r²SCAN_gap_without_the_coupling_eV": 3.13, "r²SCAN_gap_with_the_coupling_eV": 2.94, "valence_top_at": "Γ", "conduction_bottom_at": "Γ", "valence_spin_splitting_meV": 0, "valence_spin_splitting_coefficient_α_eV_Å": 0, "conduction_spin_splitting_meV": 0, "conduction_spin_splitting_coefficient_α_eV_Å": 0}, "measured": ["Measured on MgTe (phase not stated): band gap 3.6 eV.", "Measured on MgTe (phase not stated): band gap 3.5 eV (approximate value).", "Measured on MgTe (phase not stated): band gap 3.49 eV."], "structure": {"cell": {"a": 7.739, "c": 4.643}, "sites": [["Mg", "4f", 0.1694, 0.1694, 0], ["Te", "4g", 0.1925, 0.8075, 0]], "relaxed_in": "r²SCAN+rVV10", "starting_structure": "a calculated one from the Alexandria database"}, "ground_state": {"method": "r²SCAN+rVV10", "program": "dft", "energy_above_hull_meV_per_atom": 38, "magnetic_order": "none"}, "notes_on_the_results": {"notes": ["Without the coupling, neither edge is a threefold level that lies clear of the other bands, so no split-off energy is given.", "The remaining notes are on the crystal's structure and ground state.", "The crystal lies 38 meV per atom above another structure of this formula, a measured one (COD 1538744) in space group P6_3mc."]}, "run_times": {"this_property": ["r²SCAN single point, 2 runs (8 atoms): 6 s (45 k-points) and 10 s (128 k-points) on 4 vCPUs (AMD EPYC).", "r²SCAN single point with band energies, 2 runs (8 atoms, 45 k-points): 6 s (bands at 4 k-points) and 12 s (bands at 47 k-points) on 4 vCPUs (AMD EPYC).", "r²SCAN+SOC single point with band energies (8 atoms, 45 k-points, with a search for the band edges over many further k-points): 11 s on 16 vCPUs (AMD EPYC).", "Together these used 5.2 vCPU-minutes."]}}